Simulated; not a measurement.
{"material": "amorphous SiO₂/largely crystalline HfO₂ with an oxide layer of 50% Ga and 50% Y", "family": "dipole layers between amorphous silica and largely crystalline hafnia", "design": {"dopant": "Ga", "codopant": "Y", "share": 50}, "added_cations_1e14_per_cm2": {"Ga": 3.63, "Y": 3.63}, "method": "Learned potentials made this structure. NEP89 quenched the two films, and PET-MAD relaxed them, and then, with every mass set to 25 u, melted the middle of the stack at 5000 K, held it at 3200 K for 4.5 ps, cooled it to 1400 K in 9 ps and then to 100 K, and relaxed it. r²SCAN at 500 eV (PAW, Γ point, dipole correction) then relaxed it for up to 12 steps, towards 0.12 eV/Å. Atoms tagged 0 stayed where the potentials put them, and those tagged 2 moved as one body. The undoped stacks' and crystalline oxides' values were calculated beforehand in the DFT code, with the same PAW files. A threshold shift is the vacuum step of a blank, which is the same stack with a layer of HfO₂, less this stack's.", "check_against_measurements": "This method missed its check: for six elements, differences between mean shifts were 0.32 V off, where 0.25 was allowed and predicting no change gives 0.44. That supports a large change's direction, and not its size. The other quantities are unchecked. No measured shift was compared for Ga. Measured with Y alone, in other stacks: −0.14 V for 0.1 nm of its oxide, and −0.22 V for 0.7 nm (Zheng et al., IEEE Transactions on Electron Devices, 2022).", "limits": "There is no silicon channel, gate metal or fixed charge, and the layer was put at the interface by hand. The potentials have no explicit long-range electrostatics. PET-MAD's energies favour large dipoles more than r²SCAN's do, so it probably exaggerates differences between layers. The slab's free faces can set its gap. The melt's height is fixed by an assumed volume for each oxide, which the added thickness mostly repeats.", "note": "This is one small glass. Its step scatters from glass to glass by 0.6 to 1.2 V, depending on the layer, so only the mean of many is a prediction. A state's shares are as the DFT code divides it among the atoms, and another division would give other shares.", "zero_of_the_shifts": "The blank only adds HfO₂ to HfO₂, which should shift nothing, yet its vacuum step lies 0.26 ± 0.05 V from that of the stack with no layer, for an unknown cause. So the zero of these shifts is unsure by about that much, and those from the blank were mostly more negative than the measured ones. This layer's mean shift is negative from the blank and positive from the stack with no layer, so the calculation doesn't show which way it moves a threshold.", "threshold_shift_of_all_cells_V": {"mean": -0.249, "standard_error": 0.071, "cells": 126, "mean_from_the_stack_with_no_layer": 0.009}, "left_out_of_the_mean_because": "the gap was under 0.2 eV", "r2SCAN": {"vacuum_step_hafnia_less_silica_eV": -3.256, "slab_gap_eV": 0.048, "highest_filled_state_shares": {"O": 0.96, "Si": 0.04, "Hf": 0.0, "Ga": 0.0, "Y": 0.0}, "lowest_empty_state_shares": {"O": 0.45, "Si": 0.0, "Hf": 0.47, "Ga": 0.04, "Y": 0.03}, "threshold_shift_V": 1.639, "largest_force_left_eV_per_angstrom": 0.075, "dopants": {"Ga": {"effective_coordination_number": 3.89, "oxygen_bond_angstrom": 1.853, "share_of_its_oxygens_on_Si": 0.31, "share_of_its_oxygens_on_Hf": 0.46}, "Y": {"effective_coordination_number": 4.55, "oxygen_bond_angstrom": 2.251, "share_of_its_oxygens_on_Si": 0.38, "share_of_its_oxygens_on_Hf": 0.5}}, "Si_O_Si_bridges": 43, "oxygens_on_one_Si": 9, "O_O_bonds": 0}, "structure_from_the_learned_potentials": {"cell_angstrom": [10.5, 10.5, 29.0], "elements": "O O O O Si O Si O O O O O Si O O Si Si Si O Si Si O O O Si O Si O O Si O O O Si O O O O O Si Si O O Si O O O O O Si Si O O O O O O Si Si O Si O O O Si Si O O Si O O Si O O Hf Hf O O O O O O O O O Hf Hf O Hf O Hf Hf Hf Hf O O Hf O Hf O O O O O O O O Hf Hf O Hf Hf Hf O O O Hf O O O O O O Hf O Hf O O O O O O Hf Hf O O O Hf O O O O Hf Hf Ga Y Ga Ga Ga O O O O O O O O Y O O O O Y Y", "tags": "10110000110111101011100100001110110111110001000101110100000011100101001011211212112221121211122221221211121222221122222121121111121221211112221211111111111111111111", "positions_angstrom": [[4.314, 9.833, 9.452], [8.443, 6.073, 7.857], [6.192, 6.81, 11.711], [5.201, 10.218, 11.853], [9.724, 2.888, 8.339], [2.887, 0.908, 8.043], [4.263, 3.494, 7.011], [10.034, 6.24, 5.848], [2.863, 8.811, 7.302], [8.844, 1.627, 12.322], [4.219, 4.968, 6.344], [10.091, 6.29, 10.412], [3.251, 9.891, 8.275], [5.367, 4.477, 10.39], [4.354, 8.182, 13.116], [7.697, 0.242, 5.868], [2.75, 4.25, 12.493], [8.454, 5.959, 6.224], [5.255, 3.696, 14.837], [0.049, 5.367, 11.715], [5.813, 7.5, 13.168], [3.634, 6.554, 8.206], [2.22, 6.694, 6.042], [2.442, 9.78, 12.07], [1.938, 1.7, 6.957], [7.77, 4.581, 5.634], [6.352, 8.117, 6.128], [4.83, 7.526, 5.984], [7.79, 5.268, 10.243], [5.364, 0.187, 10.321], [9.815, 6.021, 12.982], [3.028, 2.708, 6.255], [8.901, 8.825, 9.134], [9.078, 5.613, 9.297], [8.655, 2.882, 7.151], [9.335, 2.025, 9.697], [6.986, 8.484, 13.697], [4.089, 5.101, 12.899], [0.956, 9.335, 10.036], [9.938, 2.196, 11.221], [7.491, 9.409, 8.512], [9.236, 10.458, 5.425], [0.541, 7.594, 7.942], [0.921, 10.08, 11.519], [6.641, 9.567, 5.396], [3.904, 3.24, 8.603], [10.012, 4.357, 8.973], [6.843, 10.067, 9.926], [6.643, 8.289, 7.711], [4.404, 3.207, 10.122], [6.506, 5.279, 11.18], [4.005, 0.207, 14.035], [7.672, 0.173, 7.503], [10.104, 9.559, 12.291], [0.144, 10.117, 7.71], [0.609, 8.67, 5.541], [5.844, 3.1, 6.84], [0.024, 8.908, 8.79], [0.727, 7.261, 6.342], [7.322, 1.73, 5.316], [5.446, 4.772, 13.694], [1.664, 5.317, 11.962], [3.24, 3.251, 11.28], [1.306, 0.767, 5.785], [0.179, 10.134, 6.079], [3.898, 9.734, 12.794], [0.671, 2.4, 7.758], [6.686, 4.468, 12.639], [3.73, 6.478, 6.608], [7.495, 7.1, 5.582], [5.238, 1.785, 10.248], [7.357, 3.101, 6.223], [7.949, 3.596, 17.966], [2.342, 5.169, 19.514], [7.443, 7.101, 23.256], [1.098, 3.581, 19.638], [10.381, 7.16, 18.172], [8.591, 1.851, 23.683], [1.47, 9.965, 15.317], [8.917, 3.602, 21.87], [7.627, 1.886, 19.784], [10.349, 8.94, 19.999], [3.341, 5.347, 23.681], [0.943, 3.598, 21.678], [0.904, 8.85, 23.636], [1.298, 0.029, 19.547], [9.047, 1.881, 18.308], [8.592, 8.849, 23.684], [6.438, 3.636, 19.525], [6.192, 3.603, 21.671], [3.896, 8.736, 18.226], [3.985, 1.688, 18.261], [1.283, 7.106, 19.555], [7.443, 3.601, 23.257], [3.347, 8.854, 23.68], [6.151, 8.852, 23.625], [4.783, 8.853, 22.15], [0.042, 3.483, 17.913], [10.035, 8.851, 22.161], [3.346, 1.851, 23.68], [7.87, 7.1, 17.917], [3.662, 3.601, 21.863], [7.898, 0.194, 17.886], [2.66, 7.135, 17.983], [2.372, 8.816, 19.825], [3.667, 7.102, 21.87], [2.72, 4.46, 16.606], [4.782, 1.853, 22.15], [7.446, 0.1, 23.257], [0.902, 1.852, 23.638], [10.034, 1.852, 22.162], [2.196, 3.6, 23.26], [6.56, 0.129, 19.596], [10.293, 1.839, 19.978], [8.915, 7.104, 21.865], [6.146, 5.352, 23.628], [2.196, 7.101, 23.261], [6.193, 7.1, 21.669], [0.945, 7.104, 21.677], [7.574, 5.352, 19.736], [3.666, 0.104, 21.864], [5.039, 5.347, 19.972], [7.622, 8.856, 19.708], [2.201, 0.101, 23.262], [5.395, 0.245, 17.966], [6.471, 7.073, 19.528], [4.925, 3.568, 18.068], [2.348, 2.007, 19.452], [5.096, 1.816, 20.025], [0.898, 5.355, 23.629], [2.768, 10.473, 18.041], [8.589, 5.354, 23.68], [4.78, 5.351, 22.152], [3.825, 5.409, 18.155], [6.15, 1.854, 23.624], [5.096, 8.854, 19.92], [10.298, 5.289, 19.969], [9.072, 5.437, 18.236], [5.168, 6.982, 17.976], [8.919, 0.101, 21.871], [0.945, 0.1, 21.681], [6.194, 0.1, 21.671], [9.099, 8.78, 18.282], [10.03, 5.354, 22.156], [10.416, 10.345, 16.047], [6.736, 9.861, 15.962], [3.177, 10.418, 15.649], [3.538, 3.341, 15.376], [8.679, 1.979, 14.246], [4.46, 9.173, 16.272], [10.47, 0.082, 17.983], [3.474, 1.738, 16.243], [9.62, 5.444, 16.242], [8.979, 9.134, 16.181], [7.506, 0.598, 14.351], [10.211, 3.749, 11.58], [9.03, 3.711, 14.408], [8.445, 5.758, 14.483], [5.96, 6.242, 14.279], [2.279, 3.54, 13.925], [0.749, 1.214, 11.337], [9.821, 1.638, 15.798], [8.03, 10.01, 12.404], [0.41, 3.787, 15.737]]}, "structure_after_r2SCAN": {"cell_angstrom": [10.5, 10.5, 29.0], "elements": "O O O O Si O Si O O O O O Si O O Si Si Si O Si Si O O O Si O Si O O Si O O O Si O O O O O Si Si O O Si O O O O O Si Si O O O O O O Si Si O Si O O O Si Si O O Si O O Si O O Hf Hf O O O O O O O O O Hf Hf O Hf O Hf Hf Hf Hf O O Hf O Hf O O O O O O O O Hf Hf O Hf Hf Hf O O O Hf O O O O O O Hf O Hf O O O O O O Hf Hf O O O Hf O O O O Hf Hf Ga Y Ga Ga Ga O O O O O O O O Y O O O O Y Y", "tags": "10110000110111101011100100001110110111110001000101110100000011100101001011211212112221121211122221221211121222221122222121121111121221211112221211111111111111111111", "positions_angstrom": [[4.453, 9.754, 9.094], [8.443, 6.073, 7.857], [6.117, 6.734, 11.62], [5.034, 10.01, 11.635], [9.724, 2.888, 8.339], [2.887, 0.908, 8.043], [4.263, 3.494, 7.011], [10.034, 6.24, 5.848], [2.924, 9.066, 6.763], [8.71, 1.545, 12.179], [4.219, 4.968, 6.344], [10.023, 6.28, 10.422], [3.361, 9.89, 7.934], [5.356, 4.345, 10.404], [4.209, 8.035, 13.002], [7.697, 0.242, 5.868], [2.698, 4.144, 12.343], [8.454, 5.959, 6.224], [5.209, 3.549, 14.689], [0.032, 5.3, 11.65], [5.679, 7.396, 13.059], [3.634, 6.554, 8.206], [2.22, 6.694, 6.042], [2.327, 9.735, 12.093], [1.938, 1.7, 6.957], [7.77, 4.581, 5.634], [6.352, 8.117, 6.128], [4.83, 7.526, 5.984], [7.766, 5.207, 10.198], [5.305, 0.083, 10.162], [9.874, 5.905, 12.98], [3.028, 2.708, 6.255], [8.895, 8.831, 9.149], [9.057, 5.598, 9.274], [8.655, 2.882, 7.151], [9.299, 2.001, 9.653], [6.845, 8.406, 13.559], [4.022, 4.981, 12.816], [0.87, 9.292, 10.086], [9.867, 2.145, 11.172], [7.491, 9.409, 8.512], [9.236, 10.458, 5.425], [0.541, 7.594, 7.942], [0.826, 10.035, 11.538], [6.641, 9.567, 5.396], [3.904, 3.24, 8.603], [10.012, 4.357, 8.973], [6.856, 10.043, 9.934], [6.643, 8.289, 7.711], [4.392, 3.1, 10.085], [6.475, 5.213, 11.106], [4.095, 0.059, 13.909], [7.672, 0.173, 7.503], [10.01, 9.529, 12.332], [0.144, 10.117, 7.71], [0.609, 8.67, 5.541], [5.844, 3.1, 6.84], [0.024, 8.908, 8.79], [0.727, 7.261, 6.342], [7.322, 1.73, 5.316], [5.39, 4.68, 13.594], [1.651, 5.23, 11.802], [3.207, 3.096, 11.213], [1.306, 0.767, 5.785], [0.179, 10.134, 6.079], [3.821, 9.603, 12.667], [0.671, 2.4, 7.758], [6.682, 4.444, 12.592], [3.73, 6.478, 6.608], [7.495, 7.1, 5.582], [5.212, 1.679, 10.201], [7.357, 3.101, 6.223], [7.939, 3.348, 17.596], [2.353, 4.917, 19.195], [7.474, 6.843, 22.872], [1.114, 3.326, 19.251], [10.368, 6.915, 17.832], [8.622, 1.593, 23.299], [1.414, 9.784, 14.98], [8.948, 3.344, 21.486], [7.642, 1.636, 19.405], [10.344, 8.7, 19.62], [3.371, 5.089, 23.297], [0.974, 3.34, 21.294], [0.935, 8.592, 23.252], [1.276, -0.217, 19.16], [9.058, 1.624, 17.906], [8.623, 8.591, 23.3], [6.461, 3.375, 19.143], [6.222, 3.345, 21.287], [3.864, 8.452, 17.886], [3.974, 1.452, 17.928], [1.279, 6.852, 19.188], [7.474, 3.343, 22.873], [3.377, 8.596, 23.296], [6.181, 8.594, 23.241], [4.813, 8.595, 21.766], [0.034, 3.24, 17.545], [10.065, 8.593, 21.777], [3.376, 1.593, 23.296], [7.857, 6.824, 17.529], [3.693, 3.343, 21.479], [7.892, -0.068, 17.54], [2.639, 6.867, 17.636], [2.361, 8.566, 19.46], [3.698, 6.844, 21.486], [2.678, 4.25, 16.362], [4.813, 1.595, 21.766], [7.477, -0.158, 22.873], [0.932, 1.594, 23.254], [10.065, 1.594, 21.778], [2.227, 3.342, 22.876], [6.567, -0.118, 19.206], [10.305, 1.581, 19.59], [8.946, 6.846, 21.481], [6.176, 5.094, 23.244], [2.227, 6.843, 22.877], [6.224, 6.842, 21.285], [0.976, 6.846, 21.293], [7.58, 5.099, 19.382], [3.696, -0.154, 21.48], [5.06, 5.099, 19.609], [7.621, 8.593, 19.322], [2.231, -0.158, 22.878], [5.392, 0.041, 17.572], [6.478, 6.818, 19.143], [4.922, 3.313, 17.727], [2.354, 1.748, 19.122], [5.118, 1.552, 19.662], [0.929, 5.097, 23.245], [2.758, 10.221, 17.682], [8.619, 5.096, 23.296], [4.81, 5.092, 21.768], [3.818, 5.157, 17.824], [6.181, 1.596, 23.24], [5.105, 8.614, 19.546], [10.315, 5.027, 19.608], [9.083, 5.176, 17.903], [5.158, 6.734, 17.613], [8.949, -0.157, 21.487], [0.975, -0.158, 21.297], [6.224, -0.158, 21.287], [9.08, 8.524, 17.884], [10.061, 5.096, 21.772], [10.319, 10.115, 15.633], [6.581, 9.671, 15.611], [3.092, 10.215, 15.422], [3.477, 3.145, 15.12], [8.483, 1.87, 14.055], [4.364, 8.905, 15.969], [10.46, -0.179, 17.593], [3.323, 1.559, 15.982], [9.653, 5.273, 15.965], [8.931, 8.873, 15.803], [7.323, 0.492, 14.123], [10.154, 3.684, 11.573], [8.838, 3.587, 14.284], [8.368, 5.688, 14.331], [5.838, 6.163, 14.197], [2.18, 3.397, 13.736], [0.666, 1.171, 11.36], [9.7, 1.422, 15.525], [7.939, 9.9, 12.205], [0.328, 3.602, 15.353]]}, "run_times": ["melt and quench of 2 cells with the learned potential PET-MAD, 64 runs (164 atoms): 1,965 to 5,488 s each on 4 vCPUs (AMD EPYC, Intel Xeon).", "r²SCAN relaxation, 127 runs (164 atoms): 103 to 983 s each on 16 vCPUs (AMD EPYC, Intel Xeon).", "HSE06 single point, 4 runs (164 atoms): 441 to 606 s each on 16 vCPUs (AMD EPYC)."]}